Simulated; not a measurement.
{"material": "amorphous Zr₅₁Ga₂₆W₂₃ oxide", "family": "optical oxide films and glasses", "design": {"base": "Zr", "second": "Ga", "second_percent": 26, "third": "W", "third_percent": 23, "fourth": null, "fourth_percent": 0}, "nominal_atomic_percent": {"Ga": 8.39, "O": 67.74, "W": 7.42, "Zr": 16.45}, "method": "One cell of this glass, which learned potentials quenched from the melt and DFT then relaxed. One cell's values scatter about the glass's. Springs kept the hot anions from pairing. So fast a quench leaves more disorder than a real glass has, and the composition may really crystallise or unmix. VASP then calculated the cells in r²SCAN+rVV10 at one k-point, without spin. A cell counts as relaxed if no force is over 0.15 eV/Å. A learned potential proposes how the ions follow a strain or a field, and directions in which it slides are pinned. That can leave one cell's modulus a fifth too high. The moduli are Voigt's averages, an upper bound. Neighbours are counted within 1.32 times the cation's usual distance to its three nearest anions, and their means are over the cations. The mean bond length averages each kind of bond's median. The formation energy is from the elements' crystals and molecules, whose runs had their own cutoff and k-meshes, with no correction. The electrons' responses are plain r²SCAN's. The spectrum is of independent electrons on a finer mesh, with the empty bands raised by HSE06's shift. Tauc's line is fitted where α is 30,000 to 200,000 per cm, and no gap is given where it ends well below the cells' lowest transitions. The index is at 633 nm, from ε∞ in a finite field, with that spectrum's dispersion.", "check_against_measurements": {"summary": "Against measurements on dense films and bulk glasses of oxides and oxynitrides, this method's mean error, and its root-mean-square error in a change, were: density 1% low and 5% (45 cases); Young's modulus 18% low and 21% (29 cases); index 1% high and 3% (34 cases); dielectric constant κ 3% low and 37% (76 cases); Tauc gap 13% low and 23% (31 cases, and 1 with no value). Over amorphous materials of all sorts, they were 1% high and 2% for 50 bond lengths, and 1% high and 13% for 53 coordination numbers. No formation energy or thermal conductivity was compared.", "properties": {"density": {"bar": "met", "least_change_taken_as_resolved": "12%"}, "Young's modulus": {"bar": "missed, with an error in a change of 21% (23% among films), against a bar of 11% and 64% for predicting no change", "least_change_taken_as_resolved": "26%"}, "refractive index": {"bar": "missed, with an error in a change of 4.1% among films, against a bar of 3.5% and 19% for predicting no change", "least_change_taken_as_resolved": "7%"}, "dielectric constant κ": {"bar": "missed, with an error in a change of 37% (45% among films), against a bar of 15% and 90% for predicting no change", "least_change_taken_as_resolved": "57%"}, "Tauc gap": {"bar": "missed, with an error in a change of 23%, against a bar of 9% and 39% for predicting no change", "least_change_taken_as_resolved": "26%"}, "mean bond length": {"bar": "missed, with an error in a change of 2.7% among films, against a bar of 2% and 22% for predicting no change", "least_change_taken_as_resolved": "4%"}, "mean coordination number": {"bar": "missed, with an error in a change of 13% (15% among films), against a bar of 10% and 69% for predicting no change", "least_change_taken_as_resolved": "17%"}}}, "known_limit": "In the comparison with measurements, five of nine films with much La or Zr had a calculated κ of 1.6 to 1.8 times the measured one, though two of LaLuO₃ had a third too little. So a rise in κ that comes from adding either may not be real.", "atoms_in_the_cell": {"Ga": 8, "O": 65, "W": 7, "Zr": 16}, "density_g_per_cm3": 5.446, "youngs_modulus_gpa": 90.801, "mean_coordination": 5.806, "mean_bond_length_angstrom": 2.018, "formation_energy_ev_per_atom": -2.892, "bulk_modulus_gpa": 73.154, "shear_modulus_gpa": 35.109, "failures": [], "structure_from_the_learned_potential": {"cubic_cell_side_angstrom": 11.147, "positions_angstrom": {"Ga": [[5.433, 3.067, 5.436], [7.104, 7.217, 9.582], [8.519, 8.296, 6.901], [9.529, 1.219, 0.564], [3.551, 0.351, 0.496], [0.089, 8.57, 4.875], [4.827, 1.03, 2.904], [4.081, 9.474, 8.952]], "O": [[8.939, 10.936, 7.662], [10.449, 0.875, 5.339], [3.086, 1.119, 2.179], [4.788, 6.125, 1.886], [3.462, 3.262, 5.562], [0.026, 1.433, 1.321], [6.565, 7.381, 3.99], [0.854, 4.697, 2.085], [1.242, 3.86, 11.086], [0.671, 2.066, 8.96], [8.555, 8.099, 8.716], [7.654, 0.963, 5.793], [6.481, 6.163, 11.071], [1.624, 4.686, 8.506], [4.555, 8.623, 5.306], [8.347, 2.456, 0.961], [3.117, 5.374, 10.973], [7.137, 5.228, 2.564], [10.102, 0.45, 10.106], [7.012, 9.33, 2.359], [7.129, 2.373, 8.271], [7.809, 8.443, 0.009], [5.231, 8.416, 0.95], [9.224, 4.895, 4.317], [8.445, 10.828, 0.827], [2.404, 1.669, 10.876], [11.047, 9.411, 3.224], [5.708, 3.601, 1.123], [1.947, 10.335, 0.297], [0.477, 7.034, 1.797], [2.465, 10.823, 8.557], [1.794, 8.881, 5.509], [4.999, 10.643, 3.912], [5.287, 4.868, 4.356], [6.888, 5.723, 8.323], [10.986, 6.813, 4.496], [3.051, 0.14, 5.417], [5.469, 2.554, 3.629], [9.393, 5.15, 1.059], [10.502, 9.303, 0.642], [8.874, 7.452, 2.479], [4.504, 10.437, 10.466], [2.712, 9.368, 3.002], [8.521, 10.212, 4.13], [9.975, 9.201, 6.072], [7.193, 9.487, 6.341], [0.472, 6.351, 10.386], [3.288, 3.878, 2.399], [1.521, 1.711, 6.631], [6.835, 4.1, 6.183], [2.914, 7.998, 9.157], [7.226, 10.646, 9.6], [5.297, 1.615, 6.595], [2.502, 7.507, 0.743], [3.443, 2.594, 8.61], [8.239, 4.142, 9.806], [8.435, 6.677, 6.048], [1.281, 2.362, 3.755], [4.923, 10.61, 7.75], [0.063, 6.949, 7.279], [0.075, 9.356, 9.243], [5.426, 8.045, 9.405], [0.727, 4.341, 5.729], [9.321, 4.269, 7.314], [5.409, 0.508, 1.249]], "W": [[1.916, 3.232, 9.408], [1.726, 2.917, 5.371], [7.716, 4.102, 8.081], [4.957, 4.423, 2.535], [9.124, 11.047, 5.786], [1.479, 5.797, 0.638], [3.242, 9.65, 4.698]], "Zr": [[6.478, 9.353, 4.415], [6.82, 0.393, 7.676], [1.163, 8.982, 1.596], [1.595, 2.531, 1.656], [0.991, 0.111, 9.887], [6.347, 10.11, 0.309], [6.797, 7.258, 1.806], [9.154, 9.441, 2.234], [10.312, 5.656, 6.048], [7.277, 5.556, 4.668], [4.343, 7.077, 10.908], [0.962, 7.62, 8.858], [9.146, 9.76, 10.012], [7.704, 4.215, 0.642], [3.503, 0.977, 7.291], [10.169, 5.809, 2.697]]}}, "structure_relaxed_by_dft": {"cubic_cell_side_angstrom": 10.982, "positions_angstrom": {"Ga": [[5.103, 3.078, 5.411], [7.083, 7.11, 9.442], [8.573, 8.207, 6.769], [9.408, 1.301, 0.443], [3.634, 0.426, 0.454], [0.167, 8.352, 4.77], [4.82, 1.016, 2.886], [4.001, 9.343, 8.808]], "O": [[8.943, 10.856, 7.486], [10.354, 1.223, 5.243], [3.101, 1.118, 2.169], [4.689, 6.05, 1.851], [3.044, 2.811, 5.503], [0.212, 1.224, 0.915], [6.447, 7.235, 3.88], [0.528, 4.549, 2.054], [1.098, 3.84, 10.953], [0.841, 2.357, 8.944], [8.552, 7.977, 8.576], [7.585, 1.062, 5.68], [6.306, 5.982, 10.868], [1.651, 4.918, 8.27], [4.634, 8.454, 5.298], [8.57, 2.638, 1.253], [3.012, 5.125, 10.558], [6.823, 4.975, 2.674], [9.929, 0.555, 9.782], [6.987, 9.204, 2.29], [6.914, 2.24, 8.217], [7.792, 8.252, 0.009], [5.237, 8.24, 0.888], [8.964, 4.785, 4.286], [8.367, 10.74, 0.746], [2.575, 1.821, 10.726], [0.068, 9.305, 3.167], [5.465, 3.482, 1.119], [2.053, 10.219, 0.291], [0.426, 6.908, 1.775], [2.501, 10.74, 8.569], [1.873, 8.55, 5.464], [5.005, 10.49, 3.915], [4.922, 4.835, 4.432], [6.826, 5.612, 8.254], [10.862, 6.583, 4.417], [2.931, 0.072, 5.301], [5.318, 2.596, 3.605], [8.655, 5.63, 1.112], [10.444, 9.207, 0.603], [8.819, 7.503, 2.723], [4.562, 10.345, 10.252], [2.839, 9.117, 2.94], [8.483, 10.253, 4.014], [9.925, 9.18, 5.872], [7.228, 9.425, 6.228], [0.382, 6.294, 10.255], [3.03, 3.979, 2.31], [1.31, 1.293, 6.755], [6.584, 4.027, 6.2], [2.882, 7.844, 9.062], [7.184, 10.414, 9.368], [5.183, 1.558, 6.438], [2.526, 7.213, 0.783], [3.511, 2.765, 8.376], [8.078, 3.922, 9.763], [8.281, 6.575, 5.974], [1.077, 2.05, 3.569], [4.814, 10.401, 7.518], [10.883, 6.912, 7.105], [0.15, 9.246, 9.072], [5.397, 7.921, 9.224], [0.481, 3.919, 5.679], [9.153, 4.071, 7.257], [5.468, 0.532, 1.244]], "W": [[2.13, 3.556, 9.266], [1.285, 2.376, 5.322], [7.546, 3.946, 8.02], [4.761, 4.391, 2.555], [9.085, 0.08, 5.669], [1.36, 5.65, 0.643], [3.278, 9.41, 4.66]], "Zr": [[6.482, 9.204, 4.312], [6.687, 0.308, 7.509], [1.29, 8.835, 1.534], [1.6, 2.471, 1.624], [1.015, 0.377, 9.851], [6.319, 9.928, 0.267], [6.866, 7.082, 1.736], [9.127, 9.403, 2.206], [10.117, 5.454, 5.975], [7.025, 5.452, 4.706], [4.333, 6.875, 10.682], [0.937, 7.486, 8.668], [9.144, 9.625, 9.821], [7.427, 4.093, 0.698], [3.382, 1.0, 7.172], [9.909, 5.72, 2.696]]}}, "run_times": ["melt and quench on the learned potential PET-MAD-S 1.6 (with VASP's single points, to correct its pressure), 6 runs (96 to 100 atoms): 4,839 to 6,131 s each on 4 vCPUs (AMD EPYC, Intel Xeon).", "r²SCAN+rVV10 relaxation in VASP, 6 runs (96 to 100 atoms): 817 to 3,937 s each on 16 vCPUs (AMD EPYC).", "r²SCAN response to a field in VASP, 4 runs (96 to 100 atoms): 1,452 to 2,703 s each on 16 vCPUs (AMD EPYC, Intel Xeon).", "r²SCAN response to a field in VASP (again, by damped steps, as the Born charges had missed their sum rule), 2 runs (96 atoms): 2,038 to 3,277 s each on 16 vCPUs (AMD EPYC, Intel Xeon).", "r²SCAN+rVV10 force constants in VASP, 4 runs (96 to 100 atoms): 508 to 1,085 s each on 16 vCPUs (AMD EPYC, Intel Xeon).", "r²SCAN+rVV10 elastic constants in VASP, 6 runs (96 to 100 atoms): 1,430 to 2,156 s each on 16 vCPUs (AMD EPYC, Intel Xeon).", "HSE06 levels in VASP, 4 runs (96 to 100 atoms): 153 to 321 s each on 16 vCPUs (AMD EPYC, Intel Xeon).", "r²SCAN optical spectrum in VASP, 4 runs (96 to 100 atoms): 593 to 1,074 s each on 16 vCPUs (AMD EPYC)."]}